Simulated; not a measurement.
{"formula": "Y3ScO6", "space_group": "R-3", "property": "point defect", "of": {"defect": "Y on Sc's site", "site": ["Sc", "3b", 0, 0, 0.5]}, "method": {"name": "HSE06 supercell at one k-point, with the atoms relaxed from where r²SCAN left them after a search in PBEsol, and corrected for its size, with r²SCAN's changes of energy in a larger supercell of 180 atoms", "program": "VASP 6.6.1, with our DFT code for the band gap and the permittivities, and pydefect 0.10.1 for the correction", "known_error": "This sort of defect wasn't checked systematically, but donors' levels deeper than 0.1 eV were 0.3 eV from measured ones on average, and anion vacancies' 0.5 eV; those tests had no larger supercell and no relaxation in the hybrid."}, "notes": ["An electron that might trap itself beside it wasn't sought. An element's sites are numbered in the order in which the structure lists them.", "The remaining notes are on the crystal's structure and ground state.", "The gap in r²SCAN is typically 20 to 30% too narrow, by our tests."], "caution": "Some of these results are doubtful; see the notes after them.", "values": {"stable_charges": null, "transition_levels": null}, "structure": {"cell": {"a": 9.444, "c": 10.956}, "sites": [["Y", "18f", 0.0412, 0.267, 0.2058], ["Sc", "3a", 0, 0, 0], ["Sc", "3b", 0, 0, 0.5], ["O", "18f", 0.0278, 0.1856, 0.8797], ["O", "18f", 0.0274, 0.2092, 0.4033]], "relaxed_in": "r²SCAN", "starting_structure": "a calculated one from the Materials Cloud three-dimensional crystals database, as copied in the data set Massive Atomic Diversity"}, "ground_state": {"method": "r²SCAN", "program": "our DFT code", "energy_above_hull_meV_per_atom": 0, "magnetic_order": "none"}, "notes_on_the_results": {"notes": ["Charges from +2 to −2 were calculated, in a supercell of 80 atoms whose images lie 11.0 Å apart. There, at one mean-value k-point, away from Γ, VASP relaxed 38 defect structures with PBEsol, and then, with r²SCAN, the best at each charge that the defect held. A relaxation stops, often at its first step in the second functional, once it is predicted to gain under 4 meV more in the first or 8 meV in the second, and that gain is counted. One that runs out of steps may have up to 50 meV left. The size correction (after Kumagai and Oba) uses a static permittivity of 12.2 to 13.6 by axis. Each of two sites of Sc had its own search through the charges. The numbers here are for the site Sc2, on which the defect costs least in r²SCAN, to within 0.1 eV, in mid-gap.", "VASP then relaxed the perfect cell and five of the defect's structures in HSE06, on the same lattice. The perfect cell's atoms moved by up to 0.01 Å, which gained 0.01 eV, and the defect's structures were given the same moves beforehand. The valence-band top is the perfect cell's highest level, moved by r²SCAN's step from its k-point to the true top. The gap of 6.19 eV is HSE06's by our DFT code on r²SCAN's structure, less the 0.03 eV by which relaxing narrowed it at the cell's k-point.", "With r²SCAN, VASP also relaxed the states that are stable or nearly so in a larger supercell, of 180 atoms whose images lie 14.5 Å apart, and corrected them likewise. That changed their energies by −0.03 eV at +1, −0.01 eV at 0, +0.02 eV at −1 and +0.06 eV at −2. HSE06 wasn't run in that cell, and its energies at those charges are given the same changes.", "Its levels in HSE06 aren't settled, since the study in r²SCAN, with self-interaction taken out, traps a hole on it, and the hybrid binds it less than that study does, and by under 0.6 eV if at all, starting from a structure from that study.", "Counting from the valence-band top, the study from r²SCAN's energies, in HSE06's gap of 6.22 eV on r²SCAN's structure, has (+1/0) at 0.53 eV; (0/−1) at 5.75 eV; (−1/−2) at 6.01 eV. That study's energy at a charge of +1 isn't plain r²SCAN's, whose self-interaction tends to spread a carrier. The trapped hole's energy is taken from its orbital, as calculated in the same structure without that carrier. Not all of that study's levels are settled.", "These further numbers aren't settled. By HSE06's own states, at +2, +1, 0, −1 and −2, (+2/+1) lies 0.11 eV above the valence-band top, (+1/0) lies 0.19 eV above the valence-band top, (0/−1) lies 0.37 eV below the conduction-band bottom and (−1/−2) lies 0.16 eV below the conduction-band bottom."]}, "run_times": {"this_property": ["Our DFT code, r²SCAN single point (20 atoms, 54 k-points): 10 s on 4 vCPUs (Intel Xeon 6975P-C).", "Our DFT code, HSE06 single point with band energies (20 atoms, 3×3×3 k-mesh, bands at 6 k-points): 87 s on 16 vCPUs (AMD EPYC).", "Our DFT code, r²SCAN single point with band energies (20 atoms, 81 k-points, bands at 4 k-points): 8 s on 4 vCPUs (AMD EPYC 9R45).", "Our DFT code, r²SCAN DFPT Γ-point phonons, permittivity and Born charges with their ground state (20 atoms, 54 k-points, further k-points of its own for the field's response): 1.7 min on 16 vCPUs (Intel Xeon).", "pydefect, finite-size charge corrections, 54 runs: 2 to 5 s each on 4 vCPUs (AMD EPYC), summing to 2.4 min.", "Its runs, timed or not, include those on the perfect crystal, and the semilocal search for the defect's structures."]}}